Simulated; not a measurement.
{"title": "PH* → P* + H*, bridging neighbouring atoms of two dimers in one row (Ge and Ge) on Ge(001)-2×1", "sort": "decomposition of an adsorbed fragment", "process": "epitaxy on Ge from the vapour, or its doping, pretreatment or contamination", "equation": "PH* → P* + H*", "surface": "Ge(001)-2×1: rows of dimers, eight to a cell. It is clean but for the reacting site. The site is neighbouring atoms of two dimers in one row (Ge and Ge), which the group bridges. In the equation, * marks a group on the surface.", "series": [{"series": "decomposition of an adsorbed fragment, as the reaction changes (crystal: Ge; face: (001)-2×1; cover of the other sites: none; bridging neighbouring atoms of two dimers in one row (Ge and Ge))", "what_changes": "the reaction", "here": "PH* → P* + H*"}, {"series": "decomposition of an adsorbed fragment, as the crystal changes (reaction: PH* → P* + H*; face: (001)-2×1; cover of the other sites: none; site: neighbouring atoms of two dimers in one row, bridged)", "what_changes": "the crystal", "here": "Ge, bridging neighbouring atoms of two dimers in one row (Ge and Ge)"}, {"series": "decomposition of an adsorbed fragment, as the site changes (reaction: PH* → P* + H*; crystal: Ge; face: (001)-2×1; cover of the other sites: none)", "what_changes": "the site", "here": "bridging neighbouring atoms of two dimers in one row (Ge and Ge)"}], "method": {"slab": "The slab has 7 atomic layers, and was built at the bulk's r²SCAN+rVV10 lattice constants. Its lowest two layers are held, as is the underside's ending of H. The top's reconstruction and cover were chosen, and weren't tested against others. For this record DFT relaxed all but the 64 held atoms of the slab's 146 (Ge₁₁₂PH₃₃), in a periodic cell of 16.00 by 16.00 Å at 90° (2.56 nm²) that is 25 Å high.", "dft": "Plane-wave PAW DFT in our DFT code, with a cutoff of 510 eV (around which the plane waves fade out), the single k-point (0.25, 0.25), Gaussian smearing of 0.02 eV and a dipole correction. Structures were converged on r²SCAN+rVV10's own forces, to 0.03 eV/Å unless a doubt says otherwise, by our optimiser, in which a learned potential only chooses the next point. Each energy is then a single point with a search for lower electronic states, magnetic ones included. The values in HSE06-D3(BJ), rev-vdW-DF2 and RPBE are such single points on r²SCAN+rVV10's structures, and not those methods' own minima or saddles. RPBE has no dispersion term, so can put a state that dispersion binds, as it does a large adsorbed molecule, far too high.", "search": "Paths were searched with the potential PET-MAD (PET-MAD-S 1.6, learned from r²SCAN without spin), with D3(BJ) added. From 4 choices of reacting atoms it relaxed 130 poses with the bonds half made, tried to climb from 11 of them to saddles, and drove the bonds from 26 other starts, and found 3 paths, repeats included. The choices were of these sorts: the group's H moves to a surface Ge atom that is bonded to its site; the group's H moves to a surface Ge atom that is three or more bonds from its site. 3 of the lowest paths were then tried in DFT. The record gives one that runs downhill from the gas if there is one, and otherwise the lowest, preferring those without side reactions. Each saddle has a negative curvature in DFT, and was followed down on both sides. A lower path, or another reaction altogether, may exist.", "zero_point_terms": "They are harmonic, from the vibrations of 8 atoms at and around the reacting bonds, with all the others held. Each is for r²SCAN+rVV10's own states, and needn't suit a method whose value is between others. ", "warnings": "The optimiser's points go through the program's interface for dynamics, which can warn of a trajectory's energy whenever the search jumps to an unrelated structure. A real change of electronic state at a given structure shows against its single point, and is then listed as a doubt."}, "known_errors": ["This sort of step missed our check against measurements. Against a barrier that we estimated from the measured lifetime of SiH₃ on Si(001) and an assumed prefactor, with zero-point terms added and the lowest of our mechanisms, r²SCAN+rVV10 was 0.34 eV too low (36% of its size). On the same structures the error was 0.34 eV (37%) in HSE06-D3(BJ), 0.53 eV (56%) in rev-vdW-DF2, 0.40 eV (43%) in RPBE.", "In 94 random steps of this kind, a second search with two to four times the tries found a path more than 0.1 eV lower, or one with no barrier, in 6, where barriers averaged 1.0 eV. Six slower ones hadn't ended, and neither search can find a mechanism that wasn't among its routes.", "On our structures, mostly of non-metals, VASP's single points repeated 133 of r²SCAN+rVV10's barriers to 0.008 eV on average (1% of their mean size), and 159 reaction energies to 0.012 eV (1%). A finer k-mesh moved such values by under 0.01 eV on average (under 1%), and by 0.17 eV at most.", "Energies are electronic ones, extrapolated to no smearing, with no zero-point, thermal or entropy terms and no spin–orbit coupling. They hold for this slab and coverage, and the slab's size wasn't varied for this case."], "doubts": ["Some of these results are doubtful; see the notes after them."], "reacting_bonds": {"site_and_mechanism": "the group's H moves to a surface Ge atom that is bonded to its site", "bonds_to_form": ["H146–Ge16"], "bonds_to_break": ["P145–H146"]}, "outcome": "One saddle was found on the path.", "values": [{"quantity": "barrier, with further reactions", "definition": "The energy of the saddle less that of the path's start. It isn't that of the equation as written, since other bonds have changed too (in the saddle, Ge15–P145 and Ge27–P145 parted; in the path's start, Ge15–P145 and Ge27–P145 parted).", "eV": {"r²SCAN+rVV10": 1.33, "HSE06-D3(BJ)": 1.51, "rev-vdW-DF2": 1.29, "RPBE": 1.34}, "agreement": "The slab's 3 methods with dispersion span 0.22 eV, or 17% of r²SCAN+rVV10's value.", "zero_point_term_to_add_eV": {"r²SCAN+rVV10": -0.08}}, {"quantity": "reverse barrier, with further reactions", "definition": "The energy of the saddle less that of the path's end. It isn't that of the equation as written, since other bonds have changed too (in the saddle, Ge15–P145 and Ge27–P145 parted; in the path's end, Ge15–P145 and Ge27–P145 parted).", "eV": {"r²SCAN+rVV10": 0.7, "HSE06-D3(BJ)": 0.79, "rev-vdW-DF2": 0.68, "RPBE": 0.74}, "agreement": "The slab's 3 methods with dispersion span 0.11 eV, or 16% of r²SCAN+rVV10's value.", "zero_point_term_to_add_eV": {"r²SCAN+rVV10": -0.06}}, {"quantity": "reaction energy, with further reactions", "definition": "The energy of the path's end less that of the surface before the step. It's negative where the step releases energy. The product is the minimum in which this path ends, and may not be the lowest. It isn't that of the equation as written, since other bonds have changed too (in the path's end, Ge15–P145 and Ge27–P145 parted).", "eV": {"r²SCAN+rVV10": 0.09, "HSE06-D3(BJ)": 0.16, "rev-vdW-DF2": 0.34, "RPBE": 0.22}, "agreement": "The slab's 3 methods with dispersion agree on the sign, and span 0.25 eV. RPBE, without dispersion, has the same sign as r²SCAN+rVV10.", "zero_point_term_to_add_eV": {"r²SCAN+rVV10": 0.0}}, {"quantity": "reaction energy to the lowest product found", "definition": "The same equation's energy, to the lowest product of a separate search over sites and conformers, which a learned potential proposed and DFT relaxed. No path to that product was calculated. This case's series take this value. Its route or site, before it relaxed: the group's H moves to a surface Ge atom that is three or more bonds from its site. In it Ge10 is bonded to H146, Ge22, Ge26 and Ge9; P145 is bonded to Ge11, Ge15 and Ge27; H146 is bonded to Ge10.", "eV": {"r²SCAN+rVV10": -0.26, "HSE06-D3(BJ)": -0.17, "rev-vdW-DF2": -0.09, "RPBE": -0.11}, "agreement": "The slab's 3 methods with dispersion agree on the sign, and span 0.17 eV, or 65% of r²SCAN+rVV10's value. RPBE, without dispersion, has the same sign as r²SCAN+rVV10."}], "notes": ["No rate is given, since the barrier or the vibrations that were calculated don't support one."], "states": {"about": "All of these are r²SCAN+rVV10's, unless a key names another method. An atom's number is its place in the cell, and a bonded neighbour is any atom within about 1.3 times the sum of the covalent radii, which at a saddle can be a mere contact. Energies count from the surface before the step, with any arriving gas far away. An imaginary wavenumber is from DFT's curvature along a direction that the optimiser's model gave, so its size is a lower limit. Stiff vibrations are the harmonic ones above 1300 cm⁻¹, of the atoms around the reacting bonds alone. Bader's charges are left out where their basins were doubtful, and on a slab with covalent bonds between like atoms, where their signs can mislead. Löwdin's are on another scale, and are too positive by the electrons that their orbitals miss, as their mean shows. A slab's gap and edges are those of the whole thin slab at its k-points, surface states and underside included, so they aren't the material's own. Those points omit Γ, so they can overstate even the slab's gap, and serve only to compare states. The dipole is the whole cell's, and is positive where its positive end is on top.", "in_order": [{"state": "the surface before the step", "is": "a minimum", "energy_eV": 0.0, "lengths_Å": {"H146–Ge16": 5.21, "P145–H146": 1.43}, "stiff_vibrations_per_cm": [2310], "bonded_neighbours_Å": {"Ge16": "Ge32 2.53, Ge28 2.53, Ge15 2.56", "P145": "H146 1.43, Ge11 2.42, Ge15 2.48, Ge27 2.51", "H146": "P145 1.43"}, "loewdin_charges_e": {"Ge16": -0.09, "P145": 0.12, "H146": 0.05, "mean of all atoms": 0.03}, "gap_eV": {"r²SCAN+rVV10": 0.6, "HSE06-D3(BJ)": 0.94}, "band_edges_from_the_vacuum_eV": {"r²SCAN+rVV10": {"highest_filled": -5.03, "lowest_empty": -4.43}, "HSE06-D3(BJ)": {"highest_filled": -5.12, "lowest_empty": -4.18}}, "dipole_e_Å": -0.16}, {"state": "the path's start", "is": "a minimum", "energy_eV": -0.55, "lengths_Å": {"H146–Ge16": 3.4, "P145–H146": 1.43}, "stiff_vibrations_per_cm": [2334], "bonded_neighbours_Å": {"Ge16": "Ge15 2.52, Ge28 2.52, Ge32 2.53", "P145": "H146 1.43, Ge11 2.35, Ge12 2.39", "H146": "P145 1.43"}, "loewdin_charges_e": {"Ge16": -0.09, "P145": -0.02, "H146": 0.05, "mean of all atoms": 0.03}, "gap_eV": {"r²SCAN+rVV10": 0.59, "HSE06-D3(BJ)": 0.93}, "dipole_e_Å": -0.15, "other_bonds_since_the_reactants": "Ge12–P145 formed, and Ge15–P145 and Ge27–P145 parted"}, {"state": "the saddle", "is": "a saddle", "energy_eV": 0.79, "lengths_Å": {"H146–Ge16": 1.66, "P145–H146": 2.26}, "angles_deg": {"P145–H146–Ge16": 140}, "imaginary_wavenumber_per_cm": 600, "stiff_vibrations_per_cm": [1365], "bonded_neighbours_Å": {"Ge16": "H146 1.66, Ge28 2.45, Ge15 2.48, Ge32 2.55", "P145": "Ge11 2.30, Ge12 2.30", "H146": "Ge16 1.66"}, "loewdin_charges_e": {"Ge16": 0.02, "P145": -0.14, "H146": 0.02, "mean of all atoms": 0.03}, "gap_eV": {"r²SCAN+rVV10": 0.35, "HSE06-D3(BJ)": 0.64}, "dipole_e_Å": -0.25, "other_bonds_since_the_reactants": "Ge12–P145 formed, and Ge15–P145 and Ge27–P145 parted"}, {"state": "the path's end", "is": "a minimum", "energy_eV": 0.09, "lengths_Å": {"H146–Ge16": 1.53, "P145–H146": 4.29}, "stiff_vibrations_per_cm": [2068], "bonded_neighbours_Å": {"Ge16": "H146 1.53, Ge28 2.45, Ge32 2.45, Ge15 2.49", "P145": "Ge12 2.19, Ge11 2.29", "H146": "Ge16 1.53"}, "loewdin_charges_e": {"Ge16": 0.13, "P145": -0.21, "H146": 0.0, "mean of all atoms": 0.03}, "gap_eV": {"r²SCAN+rVV10": 0.36, "HSE06-D3(BJ)": 0.68}, "dipole_e_Å": -0.28, "other_bonds_since_the_reactants": "Ge12–P145 formed, and Ge15–P145 and Ge27–P145 parted"}]}, "structures": {"about": "Positions in Å of the reacting groups and the atoms that hold them, with the vacuum along +z. The slab is periodic in its plane, so two bonded atoms may be printed a cell apart. The minima and saddles are r²SCAN+rVV10's.", "the path's start": "Ge11 8.88 8.01 15.16; Ge12 11.36 8.00 15.18; Ge15 9.05 12.09 14.97; Ge16 11.44 12.02 15.77; Ge28 11.90 10.15 14.13; Ge32 11.93 13.87 14.13; P145 10.07 7.90 17.18; H146 10.07 9.32 17.33", "the saddle": "Ge11 8.87 8.14 15.37; Ge12 11.39 8.03 15.23; Ge15 8.85 12.07 14.89; Ge16 11.22 11.79 15.52; Ge28 11.91 10.03 13.95; Ge32 11.97 13.87 14.25; P145 10.26 8.62 17.15; H146 10.97 10.73 16.77", "the path's end": "Ge11 8.36 7.97 15.70; Ge12 11.36 7.95 15.41; Ge15 8.80 12.01 14.98; Ge16 11.26 12.01 15.32; Ge28 11.94 9.98 14.14; Ge32 11.94 14.00 14.07; P145 10.09 8.08 17.19; H146 11.64 12.06 16.81"}, "notes_on_the_results": {"doubts": ["As relaxed, the path's start differs from the surface as it was built and described: it has gained 1 Ge–P bond and has lost 1 Ge–P bond.", "As relaxed, the surface differs from the surface as it was built and described: it has gained 1 Ge–P bond.", "By the path's start, Ge15–P145 and Ge27–P145 parted too. The equation doesn't show that, and the energies include it.", "The barrier counts from the path's start, in which a bond has already changed, and which lies 0.55 eV below the surface from which the reaction energy counts."]}, "run_times": ["relaxations with the learned potential PET-MAD and D3(BJ) (146 atoms): 54 s on 8 vCPUs (Intel Xeon).", "r²SCAN+rVV10 relaxation in our DFT code, with the learned potential PET-MAD choosing the steps, 8 runs (146 to 148 atoms): 166 to 4,693 s each on 16 vCPUs (AMD EPYC, Intel Xeon).", "r²SCAN+rVV10 single point in our DFT code, with a search for lower electronic states, 9 runs (146 atoms): 301 to 1,364 s each on 16 vCPUs (AMD EPYC, Intel Xeon, Intel Xeon 6975P-C).", "search for the step's paths with the learned potential PET-MAD and D3(BJ) (146 atoms): 10,207 s on 16 vCPUs (AMD EPYC).", "r²SCAN+rVV10 search for saddles and their ends in our DFT code, with the learned potential PET-MAD choosing the steps (146 atoms): 3,642 s on 16 vCPUs (AMD EPYC).", "rev-vdW-DF2 single point in our DFT code, with a search for lower electronic states, 2 runs (146 atoms): 177 to 204 s each on 16 vCPUs (AMD EPYC, Intel Xeon).", "RPBE single point in our DFT code, with a search for lower electronic states, 2 runs (146 atoms): 195 to 244 s each on 16 vCPUs (AMD EPYC, Intel Xeon).", "HSE06-D3(BJ) single point in our DFT code, with a search for lower electronic states, 2 runs (146 atoms): 37 to 43 s each on one H100.", "rev-vdW-DF2 single points on 3 structures in our DFT code, with a search for lower electronic states (146 atoms): 522 s on 16 vCPUs (Intel Xeon).", "RPBE single points on 3 structures in our DFT code, with a search for lower electronic states (146 atoms): 606 s on 16 vCPUs (Intel Xeon).", "HSE06-D3(BJ) single points on 3 structures in our DFT code, with a search for lower electronic states (146 atoms): 132 s on one H100.", "r²SCAN+rVV10 force constants by finite differences in our DFT code, 4 runs (146 atoms): 984 to 2,751 s each on 16 vCPUs (AMD EPYC, Intel Xeon).", "search for the lowest product with the learned potential PET-MAD and D3(BJ) (146 atoms): 623 s on 16 vCPUs (AMD EPYC).", "a run of our DFT code that needed more memory, 2 runs (146 to 149 atoms): 950 to 1,424 s each on 16 vCPUs (AMD EPYC, Intel Xeon).", "r²SCAN+rVV10 relaxation in our DFT code, with the learned potential PET-MAD choosing the steps (149 atoms): 1,269 s on 32 vCPUs (Intel Xeon)."]}